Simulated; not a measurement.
{"formula": "Sc2ZrRh5Si2", "space_group": "P4/mbm", "property": "optical response and colour of a metal", "method": {"name": "r²SCAN", "program": "dft", "known_error": "In our tests on 21 metals, its reflectance near 633 nm missed the measured one by 4 percentage points in the median, but by 19 to 28 in copper, TiN and AuAl₂, and in an earlier test by 38 in VN."}, "notes": ["The spectrum is that of independent particles, without local fields or spin–orbit coupling. The free electrons' damping isn't calculated, but taken as 0.1 eV. The transitions between bands are smeared by 0.1 eV, and their lifetimes, which would smooth peaks and dips, are left out.", "A reflectance is a flat surface's at normal incidence, and the colour is that of its mirror reflection in daylight. They and ε are means over polarisations. The film is free-standing and has that mean ε, and the sunlight is AM1.5G. The sphere is far smaller than the wavelength, and a value for a range is a mean over photon energy. The dip is the lowest clear local minimum from 390 to 750 nm, and its place is only rough.", "The lowest plasmon is taken as the first energy at which ε₁ rises through zero with an ε₂ under 2, or under 5 if that zero is sharp. The strongest peak of energy loss can lie far higher. Over 8 eV ε₁ often grazes zero, so the plasmon can be many eV wide, and another zero could have counted. Its energy hasn't been tested against measurement."], "caution": "Some of these results are doubtful; see the notes after them.", "structure": {"cell": {"a": 9.461, "c": 3.514}, "sites": [["Sc", "4g", 0.172, 0.672, 0], ["Zr", "2a", 0, 0, 0], ["Rh", "2c", 0, 0.5, 0.5], ["Rh", "8j", 0.0713, 0.2135, 0.5], ["Si", "4g", 0.3749, 0.8749, 0]], "relaxed_in": "r²SCAN", "starting_structure": "a calculated one from the Alexandria database"}, "values": {"unscreened_plasma_energy_of_free_electrons_eV": 4.1, "least_unscreened_plasma_energy_over_polarisations_eV": 1.49, "polarisation_of_plasmon_and_onset": "along c", "lowest_plasmon_eV": 18.23, "interband_onset_eV": null, "reflectance_percent": {"450 nm": 48, "550 nm": 45, "633 nm": 48, "650 nm": 49}, "permittivity_at_633_nm": {"ε1": 5.1, "ε2": 15}, "dip_in_reflectance": {"wavelength_nm": 520, "reflectance_percent": 45}, "interband_ε2": {"0.5 eV": 42, "0.75 eV": 37, "1 eV": 28, "1.25 eV": 23, "1.5 eV": 17, "2 eV": 15, "3 eV": 16, "5 eV": 11}, "colour_CIELAB": {"L*": 74, "a*": 3, "b*": -1, "C*": 3}, "sunlight_absorbed_by_an_opaque_piece_percent": 45, "daylight_through_a_10_nm_film_percent": 27, "width_of_hyperbolic_range_eV": 0.0, "absorption_of_a_small_sphere_in_water_um2_per_um3": {"400 to 700 nm": 14, "700 to 1350 nm": 5.1}, "mean_interband_ε2_from_800_to_2500_nm": 29}, "ground_state": {"method": "r²SCAN", "program": "dft", "energy_above_hull_meV_per_atom": 16, "magnetic_order": "none"}, "notes_on_the_results": {"notes": ["The free electrons' plasma energy is 4.10 eV (1.5 across c and 6.8 along c). The plasmon is given for light polarised along c, where the crystal conducts best. That polarisation's ε₁ first rises through zero at 2.22 eV, but with an ε₂ of 8.6 that is too damped to count as a plasmon. The lowest zero that is sharp, or has little loss, is the plasmon at 18.23 eV.", "For light polarised along c, the ε₂ of the transitions between bands is already over 1 at 0.3 eV, the lowest energy that is looked at, so no onset is given. A clear window, in which it stays under 1 just above the plasmon, is looked for only where the plasmon lies under 5 eV.", "At 633 nm, by axis, ε is 9.5 + 18i across c and −3.8 + 10i along c. Depending on the polarisation, it reflects 47% across c and 52% along c, a contrast of 5 points.", "The absorption of a small sphere of it in water has no strong, clear peak between 0.5 and 5 eV, but rises to 51 μm² per μm³ by 5 eV. The sphere's plasmon needs ε₁ near −3.5 and a small ε₂.", "From 0.3 eV, the lowest energy that is looked at, to 2.22 eV, ε₁ is negative for one polarisation and positive for another, and that is the widest of several such stretches. But to count as hyperbolic it has to be larger in size than ε₂ in both, and no such range is 0.05 eV wide. Within that stretch it comes nearest at 0.52 eV, where ε is 28 + 46i across c and −152 + 69i along c.", "Its free electrons move almost only along one direction. Such a metal often opens a gap by a Peierls distortion, which needs a larger cell or less symmetry than the relaxation allows."]}, "run_times": {"this_property": ["r²SCAN single point with independent-particle optics (20 atoms, 192 k-points, 96-point k-mesh for the optics, 309 bands, k·p interpolation between the k-points): 6.3 min on 4 vCPUs (Intel Xeon)."]}}